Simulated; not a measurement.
{"formula": "Ba5Sc6O14", "space_group": "Cmc2_1", "property": "orbital make-up of the electronic states", "method": {"name": "r²SCAN, with Löwdin's projections of the states", "program": "our DFT code", "known_error": "In our tests on 61 crystals, our DFT code and VASP agreed within 0.05 eV on a centre and 1 point on a share nine times in ten, but another choice of orbitals often changes a share by 10 to 60% of itself, and typically moves a centre by 0.1 eV, or by 0.3 for an early metal's d and 0.7 for a metal's p."}, "notes": ["Our DFT code projects the states on free atoms' orbitals, made orthogonal by Löwdin's method, and our own script averages over energy, so counts and shares are approximate.", "A shell's centre is the mean energy of the middle 80% of its filled states, over all its element's atoms, and its marks are the means around their 10% and 90% points. Its count includes its share of the bonds, so a formally empty shell has one too.", "What a shell has below the lowest energy that is counted, as in the 2s bands of N, O and F, is left out, so its count can be short.", "Energies are from the valence-band top, and states are counted down to −12 eV, or −17 for Ba 5p. A shell may have gaps between its marks, so its centre is a mean and needn't be a level. Weight in a distant band can pull a mark far out, and the centre too.", "The shares of the highest filled and the lowest empty state are means over any states that are degenerate with them. Those within 0.3 eV can differ, since a flatter band nearby can outweigh that state.", "The empty d shell of Ba is projected on for the shares, and not for the counts.", "The d shells of Ba and Sc are wide enough to take in part of the neighbours' states, so their weight in the filled states can be too high.", "These states are calculated without spin–orbit coupling, which would split Ba 5p.", "The remaining notes are on the crystal's structure and ground state.", "The gap in r²SCAN is typically 20 to 30% too narrow, by our tests."], "caution": "Some of these results are doubtful; see the notes after them.", "structure": {"cell": {"a": 12.933, "b": 12.187, "c": 11.664}, "sites": [["Ba", "4a", 0, 0.0198, 0], ["Ba", "8b", 0.1402, 0.3266, 0.0441], ["Ba", "8b", 0.1563, 0.3769, 0.4769], ["Sc", "4a", 0, 0.2021, 0.2934], ["Sc", "4a", 0, 0.487, 0.7674], ["Sc", "8b", 0.1412, 0.1496, 0.7326], ["Sc", "8b", 0.242, 0.0985, 0.2647], ["O", "4a", 0, 0.1326, 0.6734], ["O", "4a", 0, 0.1955, 0.1278], ["O", "4a", 0, 0.3609, 0.3285], ["O", "4a", 0, 0.4976, 0.6005], ["O", "8b", 0.1274, 0.1455, 0.3682], ["O", "8b", 0.1287, 0.4363, 0.8491], ["O", "8b", 0.1566, 0.1467, 0.8989], ["O", "8b", 0.218, 0.2775, 0.6644], ["O", "8b", 0.2214, 0.0269, 0.6597]], "relaxed_in": "r²SCAN", "starting_structure": "a calculated one from the Alexandria database"}, "values": {"filled_shells": {"Ba 5p": {"electrons_per_atom": 6.0, "centre_eV": -10.34, "lower_mark_eV": -10.8, "upper_mark_eV": -9.6}, "Sc 3d": {"electrons_per_atom": 1.3, "centre_eV": -1.61, "lower_mark_eV": -2.2, "upper_mark_eV": -0.6}, "O 2p": {"electrons_per_atom": 5.1, "centre_eV": -1.23, "lower_mark_eV": -2.2, "upper_mark_eV": -0.3}}, "shares_within_0.3_eV_of_the_valence_band_top_percent": {"O 2p": 89, "Sc 3d": 3, "Ba 5d": 3, "the rest": 4}, "shares_within_0.3_eV_of_the_conduction_band_bottom_percent": {"Ba 5d": 12, "Sc 3d": 9, "O 2p": 5, "the rest": 73}, "shares_of_the_highest_filled_state_percent": {"O 2p": 90, "Sc 3d": 3, "Ba 5d": 2, "the rest": 5}, "shares_of_the_lowest_empty_state_percent": {"Ba 5d": 10, "Sc 3d": 7, "O 2p": 3, "the rest": 80}}, "ground_state": {"method": "r²SCAN", "program": "our DFT code", "energy_above_hull_meV_per_atom": 128, "magnetic_order": "none"}, "notes_on_the_results": {"notes": ["The highest energy at which Ba 5p holds most of the states is −9.94 eV, and the next band begins 7.50 eV above that.", "The rest of the states lies in shells that aren't named, such as most elements' outer s, or in no orbital, as between the atoms. At the conduction-band bottom it is so large that the named shells are a poor description. Most metals' empty p shells aren't projected on, so their neighbours' counts and shares take in part of that weight."]}, "run_times": {"this_property": ["Our DFT code, r²SCAN single point with density of states, 2 runs (50 atoms, 3×3×3 k-mesh, 245-point k-mesh for the density of states): 5.4 to 6.2 min each on 16 vCPUs (AMD EPYC).", "Of these, the runs added for the analysis of the shells (methods run: r²SCAN) used 87 vCPU-minutes.", "Of these, the runs added for the analysis of the band edges (methods run: r²SCAN) used 1.7 vCPU-hours.", "A calculation may also rest on runs that weren't added for it."]}}